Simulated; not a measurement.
{"formula": "Fe2(SO4)3", "space_group": "R-3", "property": "shifts of the vibrations at Γ with pressure", "method": {"name": "harmonic modes at Γ, from force constants by displacements in r²SCAN+U, in cells with 2% less and more volume, with the shape and atoms relaxed, in the same magnetic order", "program": "The DFT code, with our own scripts for the modes and their slopes", "known_error": "We haven't tested a magnet's slopes against measurement, but in 14 insulators without moments, half of 62 measured slopes, all under 10 cm⁻¹ per GPa, were met within 0.4."}, "notes": ["A Grüneisen parameter is −d ln ν/d ln V, and a slope is that times the frequency over the bulk modulus, both at zero pressure and 0 K.", "In our tests, two codes' Grüneisen parameters differed by up to 0.15 for lines above 170 cm⁻¹, and mostly by up to 0.4 for those from 90 to 150, and none under 90 was compared. For a line near 90 cm⁻¹ that pressure softens fast, they were −5.9 and −4.4.", "Polar modes are taken at their transverse frequencies.", "The remaining notes are on the crystal's structure and ground state.", "In our tests on oxides, the gap in r²SCAN with a U missed measured ones by 0.5 eV on average, and was about as often too wide as too narrow.", "r²SCAN+U can choose the wrong magnetic order, or give one to a crystal that really has none."], "structure": {"cell": {"a": 8.248, "c": 22.404}, "sites": [["Fe", "6c", 0, 0, 0.1443], ["Fe", "6c", 0, 0, 0.3498], ["S", "18f", 0.0027, 0.2904, 0.7493], ["O", "18f", 0.0113, 0.8051, 0.1939], ["O", "18f", 0.0335, 0.2069, 0.0899], ["O", "18f", 0.083, 0.2258, 0.7023], ["O", "18f", 0.0829, 0.2294, 0.3995]], "relaxed_in": "r²SCAN+U (U = 2.5 eV on Fe)", "starting_structure": "a measured one from the Crystallography Open Database"}, "values": {"highest_mode_slope_cm-1_per_GPa": 3.4, "highest_mode_gruneisen_parameter": 0.14, "least_gruneisen_parameter_of_modes_from_50_cm-1": -1.0, "modes": [{"frequency_cm-1": 74, "symmetry": "Eg", "allowed_in": "Raman", "gruneisen_parameter": 1.1, "slope_cm-1_per_GPa": 1.6, "kinetic_energy_and_motion": "O 89%; turns SO₄ groups"}, {"frequency_cm-1": 96, "symmetry": "Eu", "allowed_in": "infrared", "gruneisen_parameter": -0.7, "slope_cm-1_per_GPa": -1.4, "kinetic_energy_and_motion": "O 87%; turns SO₄ groups"}, {"frequency_cm-1": 113, "symmetry": "Au", "allowed_in": "infrared", "gruneisen_parameter": -1.0, "slope_cm-1_per_GPa": -2.3, "kinetic_energy_and_motion": "O 83%; turns SO₄ groups"}, {"frequency_cm-1": 113, "symmetry": "Eg", "allowed_in": "Raman", "gruneisen_parameter": -0.3, "slope_cm-1_per_GPa": -0.7, "kinetic_energy_and_motion": "O 71%, S 19%; shifts SO₄ groups"}, {"frequency_cm-1": 116, "symmetry": "Ag", "allowed_in": "Raman", "gruneisen_parameter": 0.3, "slope_cm-1_per_GPa": 0.7, "kinetic_energy_and_motion": "O 72%, Fe 27%; turns SO₄ groups"}, {"frequency_cm-1": 139, "symmetry": "Eg", "allowed_in": "Raman", "gruneisen_parameter": 0.8, "slope_cm-1_per_GPa": 2.1, "kinetic_energy_and_motion": "O 61%, Fe 30%"}, {"frequency_cm-1": 143, "symmetry": "Au", "allowed_in": "infrared", "gruneisen_parameter": 0.8, "slope_cm-1_per_GPa": 2.1, "kinetic_energy_and_motion": "O 65%, S 26%; shifts SO₄ groups"}, {"frequency_cm-1": 145, "symmetry": "Ag", "allowed_in": "Raman", "gruneisen_parameter": 0.1, "slope_cm-1_per_GPa": 0.3, "kinetic_energy_and_motion": "Fe 40%, O 40%, S 20%"}, {"frequency_cm-1": 150, "symmetry": "Eu", "allowed_in": "infrared", "gruneisen_parameter": 0.0, "slope_cm-1_per_GPa": 0.0, "kinetic_energy_and_motion": "O 57%, Fe 26%, S 17%"}, {"frequency_cm-1": 154, "symmetry": "Ag", "allowed_in": "Raman", "gruneisen_parameter": 0.8, "slope_cm-1_per_GPa": 2.4, "kinetic_energy_and_motion": "O 54%, S 29%, Fe 17%; shifts SO₄ groups"}, {"frequency_cm-1": 159, "symmetry": "Eg", "allowed_in": "Raman", "gruneisen_parameter": 0.8, "slope_cm-1_per_GPa": 2.5, "kinetic_energy_and_motion": "O 45%, Fe 35%, S 19%"}, {"frequency_cm-1": 175, "symmetry": "Eg", "allowed_in": "Raman", "gruneisen_parameter": 1.43, "slope_cm-1_per_GPa": 4.9, "kinetic_energy_and_motion": "O 76%"}, {"frequency_cm-1": 178, "symmetry": "Eu", "allowed_in": "infrared", "gruneisen_parameter": -0.23, "slope_cm-1_per_GPa": -0.8, "kinetic_energy_and_motion": "O 79%, Fe 16%; turns SO₄ groups"}, {"frequency_cm-1": 185, "symmetry": "Ag", "allowed_in": "Raman", "gruneisen_parameter": 2.78, "slope_cm-1_per_GPa": 10.0, "kinetic_energy_and_motion": "O 80%, Fe 17%; turns SO₄ groups"}, {"frequency_cm-1": 193, "symmetry": "Au", "allowed_in": "infrared", "gruneisen_parameter": 1.31, "slope_cm-1_per_GPa": 4.9, "kinetic_energy_and_motion": "O 90%; turns SO₄ groups"}, {"frequency_cm-1": 199, "symmetry": "Eu", "allowed_in": "infrared", "gruneisen_parameter": 0.92, "slope_cm-1_per_GPa": 3.5, "kinetic_energy_and_motion": "O 76%"}, {"frequency_cm-1": 205, "symmetry": "Ag", "allowed_in": "Raman", "gruneisen_parameter": 2.26, "slope_cm-1_per_GPa": 9.0, "kinetic_energy_and_motion": "O 86%; turns SO₄ groups"}, {"frequency_cm-1": 212, "symmetry": "Au", "allowed_in": "infrared", "gruneisen_parameter": 0.77, "slope_cm-1_per_GPa": 3.2, "kinetic_energy_and_motion": "O 74%, Fe 25%; turns SO₄ groups"}, {"frequency_cm-1": 228, "symmetry": "Ag", "allowed_in": "Raman", "gruneisen_parameter": 1.79, "slope_cm-1_per_GPa": 7.9, "kinetic_energy_and_motion": "O 51%, Fe 47%"}, {"frequency_cm-1": 233, "symmetry": "Eu", "allowed_in": "infrared", "gruneisen_parameter": 1.25, "slope_cm-1_per_GPa": 5.6, "kinetic_energy_and_motion": "O 78%"}, {"frequency_cm-1": 235, "symmetry": "Eg", "allowed_in": "Raman", "gruneisen_parameter": 1.19, "slope_cm-1_per_GPa": 5.4, "kinetic_energy_and_motion": "O 89%; turns SO₄ groups"}, {"frequency_cm-1": 255, "symmetry": "Eu", "allowed_in": "infrared", "gruneisen_parameter": 1.49, "slope_cm-1_per_GPa": 7.4, "kinetic_energy_and_motion": "Fe 53%, O 43%"}, {"frequency_cm-1": 274, "symmetry": "Au", "allowed_in": "infrared", "gruneisen_parameter": 0.94, "slope_cm-1_per_GPa": 5.0, "kinetic_energy_and_motion": "O 69%, S 20%; shifts SO₄ groups"}, {"frequency_cm-1": 287, "symmetry": "Ag", "allowed_in": "Raman", "gruneisen_parameter": 1.24, "slope_cm-1_per_GPa": 6.9, "kinetic_energy_and_motion": "O 53%, Fe 39%; stretches Fe–O"}, {"frequency_cm-1": 294, "symmetry": "Au", "allowed_in": "infrared", "gruneisen_parameter": 0.85, "slope_cm-1_per_GPa": 4.9, "kinetic_energy_and_motion": "O 58%, Fe 36%"}, {"frequency_cm-1": 294, "symmetry": "Eu", "allowed_in": "infrared", "gruneisen_parameter": 1.19, "slope_cm-1_per_GPa": 6.8, "kinetic_energy_and_motion": "O 54%, Fe 40%; stretches Fe–O"}, {"frequency_cm-1": 296, "symmetry": "Eg", "allowed_in": "Raman", "gruneisen_parameter": 1.35, "slope_cm-1_per_GPa": 7.8, "kinetic_energy_and_motion": "Fe 63%, O 35%"}, {"frequency_cm-1": 309, "symmetry": "Eg", "allowed_in": "Raman", "gruneisen_parameter": 1.17, "slope_cm-1_per_GPa": 7.0, "kinetic_energy_and_motion": "O 55%, Fe 35%; stretches Fe–O"}, {"frequency_cm-1": 309, "symmetry": "Ag", "allowed_in": "Raman", "gruneisen_parameter": 0.55, "slope_cm-1_per_GPa": 3.3, "kinetic_energy_and_motion": "O 79%, S 21%; shifts SO₄ groups"}, {"frequency_cm-1": 312, "symmetry": "Au", "allowed_in": "infrared", "gruneisen_parameter": 0.98, "slope_cm-1_per_GPa": 5.9, "kinetic_energy_and_motion": "Fe 58%, O 40%"}, {"frequency_cm-1": 423, "symmetry": "Eu", "allowed_in": "infrared", "gruneisen_parameter": 0.38, "slope_cm-1_per_GPa": 3.1, "kinetic_energy_and_motion": "O 98%; bends SO₄ groups"}, {"frequency_cm-1": 437, "symmetry": "Eg", "allowed_in": "Raman", "gruneisen_parameter": 0.37, "slope_cm-1_per_GPa": 3.1, "kinetic_energy_and_motion": "O 97%; bends SO₄ groups"}, {"frequency_cm-1": 444, "symmetry": "Eu", "allowed_in": "infrared", "gruneisen_parameter": 0.48, "slope_cm-1_per_GPa": 4.2, "kinetic_energy_and_motion": "O 98%; bends SO₄ groups"}, {"frequency_cm-1": 450, "symmetry": "Ag", "allowed_in": "Raman", "gruneisen_parameter": 0.39, "slope_cm-1_per_GPa": 3.4, "kinetic_energy_and_motion": "O 99%; bends SO₄ groups"}, {"frequency_cm-1": 451, "symmetry": "Au", "allowed_in": "infrared", "gruneisen_parameter": 0.45, "slope_cm-1_per_GPa": 3.9, "kinetic_energy_and_motion": "O 92%; bends SO₄ groups"}, {"frequency_cm-1": 459, "symmetry": "Eg", "allowed_in": "Raman", "gruneisen_parameter": 0.52, "slope_cm-1_per_GPa": 4.7, "kinetic_energy_and_motion": "O 97%; bends SO₄ groups"}, {"frequency_cm-1": 459, "symmetry": "Ag", "allowed_in": "Raman", "gruneisen_parameter": 0.56, "slope_cm-1_per_GPa": 5.0, "kinetic_energy_and_motion": "O 97%; bends SO₄ groups"}, {"frequency_cm-1": 465, "symmetry": "Au", "allowed_in": "infrared", "gruneisen_parameter": 0.57, "slope_cm-1_per_GPa": 5.1, "kinetic_energy_and_motion": "O 94%; bends SO₄ groups"}, {"frequency_cm-1": 581, "symmetry": "Eu", "allowed_in": "infrared", "gruneisen_parameter": 0.18, "slope_cm-1_per_GPa": 2.0, "kinetic_energy_and_motion": "O 69%, S 31%; bends SO₄ groups"}, {"frequency_cm-1": 584, "symmetry": "Eg", "allowed_in": "Raman", "gruneisen_parameter": 0.19, "slope_cm-1_per_GPa": 2.2, "kinetic_energy_and_motion": "O 69%, S 30%; bends SO₄ groups"}, {"frequency_cm-1": 595, "symmetry": "Au", "allowed_in": "infrared", "gruneisen_parameter": 0.29, "slope_cm-1_per_GPa": 3.4, "kinetic_energy_and_motion": "O 67%, S 30%; bends SO₄ groups"}, {"frequency_cm-1": 598, "symmetry": "Ag", "allowed_in": "Raman", "gruneisen_parameter": 0.2, "slope_cm-1_per_GPa": 2.4, "kinetic_energy_and_motion": "O 72%, S 28%; bends SO₄ groups"}, {"frequency_cm-1": 607, "symmetry": "Eu", "allowed_in": "infrared", "gruneisen_parameter": 0.39, "slope_cm-1_per_GPa": 4.6, "kinetic_energy_and_motion": "O 67%, S 30%; bends SO₄ groups"}, {"frequency_cm-1": 610, "symmetry": "Au", "allowed_in": "infrared", "gruneisen_parameter": 0.34, "slope_cm-1_per_GPa": 4.0, "kinetic_energy_and_motion": "O 70%, S 29%; bends SO₄ groups"}, {"frequency_cm-1": 611, "symmetry": "Eg", "allowed_in": "Raman", "gruneisen_parameter": 0.38, "slope_cm-1_per_GPa": 4.5, "kinetic_energy_and_motion": "O 72%, S 25%; bends SO₄ groups"}, {"frequency_cm-1": 614, "symmetry": "Ag", "allowed_in": "Raman", "gruneisen_parameter": 0.4, "slope_cm-1_per_GPa": 4.8, "kinetic_energy_and_motion": "O 71%, S 25%; bends SO₄ groups"}, {"frequency_cm-1": 641, "symmetry": "Eg", "allowed_in": "Raman", "gruneisen_parameter": 0.27, "slope_cm-1_per_GPa": 3.4, "kinetic_energy_and_motion": "O 71%, S 27%; bends SO₄ groups"}, {"frequency_cm-1": 643, "symmetry": "Au", "allowed_in": "infrared", "gruneisen_parameter": 0.26, "slope_cm-1_per_GPa": 3.3, "kinetic_energy_and_motion": "O 69%, S 31%; bends SO₄ groups"}, {"frequency_cm-1": 653, "symmetry": "Eu", "allowed_in": "infrared", "gruneisen_parameter": 0.27, "slope_cm-1_per_GPa": 3.4, "kinetic_energy_and_motion": "O 72%, S 24%; bends SO₄ groups"}, {"frequency_cm-1": 660, "symmetry": "Ag", "allowed_in": "Raman", "gruneisen_parameter": 0.28, "slope_cm-1_per_GPa": 3.6, "kinetic_energy_and_motion": "O 72%, S 24%; bends SO₄ groups"}, {"frequency_cm-1": 1048, "symmetry": "Eu", "allowed_in": "infrared", "gruneisen_parameter": 0.13, "slope_cm-1_per_GPa": 2.7, "kinetic_energy_and_motion": "O 92%; stretches S–O"}, {"frequency_cm-1": 1052, "symmetry": "Eg", "allowed_in": "Raman", "gruneisen_parameter": 0.15, "slope_cm-1_per_GPa": 3.0, "kinetic_energy_and_motion": "O 95%; stretches S–O"}, {"frequency_cm-1": 1054, "symmetry": "Au", "allowed_in": "infrared", "gruneisen_parameter": 0.11, "slope_cm-1_per_GPa": 2.4, "kinetic_energy_and_motion": "O 94%; stretches S–O"}, {"frequency_cm-1": 1067, "symmetry": "Ag", "allowed_in": "Raman", "gruneisen_parameter": 0.14, "slope_cm-1_per_GPa": 2.8, "kinetic_energy_and_motion": "O 95%; stretches S–O"}, {"frequency_cm-1": 1071, "symmetry": "Eg", "allowed_in": "Raman", "gruneisen_parameter": 0.27, "slope_cm-1_per_GPa": 5.7, "kinetic_energy_and_motion": "O 62%, S 38%; stretches S–O antisymmetrically"}, {"frequency_cm-1": 1072, "symmetry": "Eu", "allowed_in": "infrared", "gruneisen_parameter": 0.28, "slope_cm-1_per_GPa": 5.8, "kinetic_energy_and_motion": "O 64%, S 36%; stretches S–O antisymmetrically"}, {"frequency_cm-1": 1090, "symmetry": "Eg", "allowed_in": "Raman", "gruneisen_parameter": 0.3, "slope_cm-1_per_GPa": 6.4, "kinetic_energy_and_motion": "O 59%, S 40%; stretches S–O antisymmetrically"}, {"frequency_cm-1": 1090, "symmetry": "Eu", "allowed_in": "infrared", "gruneisen_parameter": 0.23, "slope_cm-1_per_GPa": 4.8, "kinetic_energy_and_motion": "O 60%, S 40%; stretches S–O antisymmetrically"}, {"frequency_cm-1": 1091, "symmetry": "Ag", "allowed_in": "Raman", "gruneisen_parameter": 0.23, "slope_cm-1_per_GPa": 4.8, "kinetic_energy_and_motion": "O 62%, S 37%; stretches S–O antisymmetrically"}, {"frequency_cm-1": 1093, "symmetry": "Au", "allowed_in": "infrared", "gruneisen_parameter": 0.21, "slope_cm-1_per_GPa": 4.4, "kinetic_energy_and_motion": "O 62%, S 37%; stretches S–O antisymmetrically"}, {"frequency_cm-1": 1110, "symmetry": "Eu", "allowed_in": "infrared", "gruneisen_parameter": 0.29, "slope_cm-1_per_GPa": 6.3, "kinetic_energy_and_motion": "O 58%, S 42%; stretches S–O antisymmetrically"}, {"frequency_cm-1": 1116, "symmetry": "Eg", "allowed_in": "Raman", "gruneisen_parameter": 0.3, "slope_cm-1_per_GPa": 6.5, "kinetic_energy_and_motion": "O 57%, S 42%; stretches S–O antisymmetrically"}, {"frequency_cm-1": 1119, "symmetry": "Ag", "allowed_in": "Raman", "gruneisen_parameter": 0.27, "slope_cm-1_per_GPa": 5.8, "kinetic_energy_and_motion": "O 58%, S 42%; stretches S–O antisymmetrically"}, {"frequency_cm-1": 1225, "symmetry": "Au", "allowed_in": "infrared", "gruneisen_parameter": 0.13, "slope_cm-1_per_GPa": 3.0, "kinetic_energy_and_motion": "O 62%, S 38%; stretches S–O antisymmetrically"}, {"frequency_cm-1": 1253, "symmetry": "Au", "allowed_in": "infrared", "gruneisen_parameter": 0.15, "slope_cm-1_per_GPa": 3.7, "kinetic_energy_and_motion": "O 61%, S 39%; stretches S–O antisymmetrically"}, {"frequency_cm-1": 1254, "symmetry": "Ag", "allowed_in": "Raman", "gruneisen_parameter": 0.14, "slope_cm-1_per_GPa": 3.4, "kinetic_energy_and_motion": "O 60%, S 40%; stretches S–O antisymmetrically"}], "bulk_modulus_GPa": 51, "percent_change_of_axes_for_1_percent_of_volume": {"a": 0.38, "c": 0.23}}, "ground_state": {"method": "r²SCAN+U", "program": "dft", "energy_above_hull_meV_per_atom": 0, "magnetic_order": "ferrimagnetic"}, "notes_on_the_results": {"notes": ["A separate calculation of its harmonic spectrum, by frozen waves, found no imaginary mode at its own wavevectors.", "The remaining notes are on the crystal's structure and ground state.", "Its opposed Fe moments are equal, as in an antiferromagnet, and it counts as ferrimagnetic only because no symmetry relates their sites."]}, "run_times": {"this_property": ["r²SCAN+U relaxation in a fixed cell, 5 runs (34 atoms, 98 k-points, spin-polarised): from 29 s (3 steps) to 44 s (6 steps) on 16 vCPUs (AMD EPYC), summing to 3.2 min.", "r²SCAN+U finite-difference Γ-point phonons with their ground state, 3 runs (34 atoms, 50 k-points, spin-polarised): 11 to 12 min each on 16 vCPUs (AMD EPYC), summing to 34 min.", "Together these used 9.9 vCPU-hours."]}}